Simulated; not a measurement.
{"formula": "C14H12O4S8", "space_group": "P-1", "property": "Bader charges", "method": {"name": "r²SCAN+rVV10, with Bader's analysis of the density", "program": "our DFT code", "known_error": "In our tests on over 100 crystals, our DFT code's and VASP's mean charges of an element differed by 0.01 e in the median, and by about 0.3 e at most, in perchlorates, where our DFT code's match a calculation with all the electrons."}, "notes": ["Sites are numbered by element in the order of the structure's list, and are given only where an element's atoms differ by 0.05 e or more.", "A Bader charge is not an oxidation state: in a salt it's usually smaller, and in an alloy it also counts how the atoms share the space.", "Our own script averages the atoms' charges, and gives any maximum of the density on a bond between two like atoms of a non-metal or metalloid to those atoms."], "caution": "The crystal's structure or ground state is in some doubt; see the notes after the results.", "structure": {"cell": {"a": 6.322, "b": 10.924, "c": 14.03, "alpha": 105.31, "beta": 90.05, "gamma": 104.04}, "sites": [["C", "2i", -0.0037, 0.2978, 0.4447], ["C", "2i", 0.0306, 0.9343, 0.3031], ["C", "2i", 0.0845, 0.4257, 0.629], ["C", "2i", 0.1269, 0.1065, 0.6238], ["C", "2i", 0.1768, 0.9228, 0.7227], ["C", "2i", 0.1845, 0.5087, 0.7153], ["C", "2i", 0.1973, 0.7205, 0.5139], ["C", "2i", 0.2562, 0.6958, 0.8745], ["C", "2i", 0.3233, 0.9579, 0.6423], ["C", "2i", 0.3385, 0.1942, 0.9915], ["C", "2i", 0.3735, 0.3535, 0.905], ["C", "2i", 0.4225, 0.6795, 0.1371], ["C", "2i", 0.4476, 0.7085, 0.8302], ["C", "2i", 0.4723, 0.8524, 0.0613], ["H", "2i", 0.0439, 0.131, 0.5661], ["H", "2i", 0.0932, 0.8534, 0.2601], ["H", "2i", 0.1676, 0.0148, 0.3426], ["H", "2i", 0.1871, 0.1303, 0.9494], ["H", "2i", 0.2621, 0.1904, 0.661], ["H", "2i", 0.2284, 0.2962, 0.8556], ["H", "2i", 0.2742, 0.909, 0.7814], ["H", "2i", 0.2783, 0.6201, 0.088], ["H", "2i", 0.3844, 0.4578, 0.9178], ["H", "2i", 0.4024, 0.6637, 0.2104], ["H", "2i", 0.4652, 0.0364, 0.6807], ["H", "2i", 0.4885, 0.0407, 0.9185], ["O", "2i", 0.0767, 0.0227, 0.7674], ["O", "2i", 0.2132, 0.9985, 0.5742], ["O", "2i", 0.3507, 0.3267, 0.9997], ["O", "2i", 0.4359, 0.8159, 0.1494], ["S", "2i", 0.0359, 0.2368, 0.3208], ["S", "2i", 0.0499, 0.5526, 0.8237], ["S", "2i", 0.1922, 0.6591, 0.3849], ["S", "2i", 0.2102, 0.8047, 0.9823], ["S", "2i", 0.2305, 0.3845, 0.5236], ["S", "2i", 0.3177, 0.171, 0.1149], ["S", "2i", 0.4378, 0.8251, 0.5773], ["S", "2i", 0.4672, 0.578, 0.7293]], "relaxed_in": "r²SCAN+rVV10", "starting_structure": "a measured one from the Crystallography Open Database"}, "values": {"mean_charges_e": {"C": 0.15, "H": 0.06, "O": -1.11, "S": 0.2}, "charges_of_unlike_sites_e": {"C1": -0.3, "C2": 0.46, "C3": -0.29, "C4": 0.47, "C5": 0.5, "C6": -0.28, "C7": -0.27, "C8": -0.3, "C9": 0.47, "C10": 0.47, "C11": 0.47, "C12": 0.46, "C13": -0.27, "C14": 0.49, "H1": 0.09, "H2": 0.06, "H3": 0.04, "H4": 0.1, "H5": 0.02, "H6": 0.03, "H7": 0.08, "H8": 0.05, "H9": 0.08, "H10": 0.05, "H11": 0.09, "H12": 0.09, "S1": 0.14, "S2": 0.25, "S3": 0.22, "S4": 0.11, "S5": 0.25, "S6": 0.17, "S7": 0.19, "S8": 0.26}, "mean_basin_volumes_Å3": {"C": 8.3, "H": 6.4, "O": 13.8, "S": 25.0}}, "ground_state": {"method": "r²SCAN+rVV10", "program": "our DFT code", "energy_above_hull_meV_per_atom": 308, "magnetic_order": "none"}, "notes_on_the_results": {"notes": ["The remaining notes are on the crystal's structure and ground state.", "In our tests on crystals of molecules, so narrow a gap in r²SCAN+rVV10 was typically 25 to 40% narrower than HSE06's, which may itself be too narrow."]}, "run_times": {"this_property": ["Our DFT code, r²SCAN+rVV10 single point with Bader charges (76 atoms, 48 k-points): 63 s on 16 vCPUs (Intel Xeon)."]}}